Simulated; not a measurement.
{"formula": "C5H6AgNO3", "space_group": "P2_1/c", "property": "spin–orbit splittings at the band edges", "method": {"name": "r²SCAN with spin–orbit coupling", "program": "dft", "known_error": "In our tests on 11 semiconductors with no atom heavier than tellurium, r²SCAN's split-off energies were typically 5% under the measured ones (in Carrier and Wei, arXiv:cond-mat/0403409), while its gaps are usually too narrow, and its spin splittings have had only one test against measurement (Sakano et al., arXiv:1205.3005)."}, "notes": ["The bands, and so the gap, were made self-consistent with spin–orbit coupling, with no atom moved.", "The crystal has an inversion, which with time reversal keeps every level twofold, so no band's spins are split.", "Coordinates of k are in the reciprocal axes of the conventional cell.", "The remaining notes are on the crystal's structure and ground state.", "r²SCAN+rVV10 puts Cu's and Ag's filled d levels too high, so such a compound's gap is typically 0.6 to 1.1 eV too narrow, and can close."], "values": {"r²SCAN_gap_without_the_coupling_eV": 3.6, "r²SCAN_gap_with_the_coupling_eV": 3.57, "valence_top_at": "near k = (0, 0.33, 0)", "conduction_bottom_at": "Γ", "valence_spin_splitting_meV": 0, "valence_spin_splitting_coefficient_α_eV_Å": 0, "conduction_spin_splitting_meV": 0, "conduction_spin_splitting_coefficient_α_eV_Å": 0}, "structure": {"cell": {"a": 7.282, "b": 5.072, "c": 16.967, "beta": 111.45}, "sites": [["Ag", "4e", 0.0609, 0.223, 0.0505], ["C", "4e", 0.1777, 0.0391, 0.8319], ["C", "4e", 0.2211, 0.1149, 0.7544], ["C", "4e", 0.2902, 0.2585, 0.3989], ["C", "4e", 0.3576, 0.7245, 0.5896], ["C", "4e", 0.4447, 0.1392, 0.3657], ["O", "4e", 0.1422, 0.0205, 0.6827], ["O", "4e", 0.2396, 0.6569, 0.0261], ["O", "4e", 0.335, 0.499, 0.6156], ["N", "4e", 0.3601, 0.1957, 0.276], ["H", "4e", 0.0185, 0.0497, 0.8166], ["H", "4e", 0.1898, 0.1033, 0.4018], ["H", "4e", 0.2236, 0.6649, 0.3489], ["H", "4e", 0.3594, 0.16, 0.9624], ["H", "4e", 0.4032, 0.1094, 0.2313], ["H", "4e", 0.4661, 0.572, 0.8777]], "relaxed_in": "r²SCAN+rVV10", "starting_structure": "a measured one from the Crystallography Open Database"}, "ground_state": {"method": "r²SCAN+rVV10", "program": "dft", "energy_above_hull_meV_per_atom": 188, "magnetic_order": "none"}, "notes_on_the_results": {"notes": ["Without the coupling, neither edge is a threefold level that lies clear of the other bands, so no split-off energy is given.", "The remaining notes are on the crystal's structure and ground state.", "Its volume ends 8% smaller than in the measured structure from which it began. The calculation leaves out thermal and zero-point expansion."]}, "run_times": {"this_property": ["r²SCAN single point, 2 runs (64 atoms): 9 s (18 k-points) and 20 s (72 k-points) on 16 vCPUs (AMD EPYC).", "r²SCAN single point with band energies, 2 runs (64 atoms, 18 k-points): 16 s (bands at 29 k-points) and 21 s (bands at 58 k-points) on 16 vCPUs (AMD EPYC).", "r²SCAN+SOC single point with band energies (64 atoms, 18 k-points, with a search for the band edges over many further k-points): 26 s on 16 vCPUs (AMD EPYC).", "Together these used 25 vCPU-minutes."]}}